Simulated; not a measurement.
{"formula": "Cu2InAlSeS3", "space_group": "P1", "property": "lattice thermal conductivity", "of": {"temperature_K": 600}, "method": {"name": "the phonons' Boltzmann equation with three-phonon, four-phonon and isotope scattering, and wave-like tunnelling between branches, on forces from r²SCAN", "program": "The DFT code, phono3py 4.13 and FourPhonon 1.3, with our own scripts for the force constants", "known_error": "In our tests near 300 K, some in PBEsol, crystals that were too anharmonic for this method or had imaginary modes came out at 0.3 to 4 times the measured value."}, "notes": ["In and Al are ordered here on sites with like surroundings, over which a real sample may mix them at random. The conductivity is the ordered model's. Scattering by disorder is left out, so the disordered alloy's may be several times lower, above all where it mixes unlike masses.", "An element's sites are numbered in the order in which the structure lists them.", "Wavevectors q are in the reciprocal axes of the conventional cell.", "The remaining notes are on the crystal's structure and ground state.", "r²SCAN puts Cu's and Ag's filled d levels too high, so such a compound's gap is typically 0.6 to 1.1 eV too narrow, and can close."], "caution": "Some of these results are doubtful; see the notes after them.", "values": {"conductivity_W_per_m_K": null}, "structure": {"cell": {"a": 5.475, "b": 5.48, "c": 6.693, "alpha": 113.85, "beta": 114.16, "gamma": 90.2}, "sites": [["Cu", "1a", 0, 0, 0], ["Cu", "1a", 0.2052, 0.7333, 0.4714], ["In", "1a", 0.7319, 0.26, 0.4843], ["Al", "1a", 0.4743, 0.516, 0.9921], ["Se", "1a", 0.5916, 0.1204, 0.7517], ["S", "1a", 0.1283, 0.6495, 0.753], ["S", "1a", 0.3371, 0.392, 0.2228], ["S", "1a", 0.8527, 0.8568, 0.2224]], "relaxed_in": "r²SCAN", "starting_structure": "a calculated one from the Open Quantum Materials Database"}, "ground_state": {"method": "r²SCAN", "program": "dft", "energy_above_hull_meV_per_atom": 25, "magnetic_order": "none"}, "notes_on_the_results": {"notes": ["The conductivity isn't settled, since at 600 K the calculated widths of its phonons are on average 8.2% of their frequencies, and we trust this perturbation theory only up to 8%. The fitted force constants give no imaginary phonon.", "The solution itself came to 2.52 W/(m K), as a mean over directions. That and the figures below may be far off, and count as no values. In our tests, crystals that were too anharmonic mostly came out at 0.4 to 0.9 times their measured conductivities, but CuI at 4 times. The force constants were fitted to the forces in 296 randomly displaced supercells, with Born charges found by perturbation theory with r²SCAN.", "By direction, the solution came to 2.58 W/(m K) along a, 2.49 along b and 2.48 along c, and its principal values are 2.42, 2.50 and 2.65. The lowest lies 32° from b.", "The heat capacity is 1.97 MJ/(m³ K). In displacements as large as classical thermal motion's, the cubic forces are 30% of the harmonic ones. The strongest bonds set that figure, which says little of a loosely held atom. Over all the modes, most of which carry little heat, the phonons' widths are on average 8.2% of their frequencies. Four-phonon collisions make 23% of the scattering of those that carry the heat.", "Half of the heat is carried by phonons below 32 cm⁻¹, and nine tenths below 57, in a spectrum that reaches 445 and whose widest gap runs from 335 to 377. Half is carried by free paths of over 76 nm, in modes that hold 0.28% of the heat capacity. Half is carried by phonons that are faster than 2.6 km/s, and half by those that live longer than 24 ps. These medians follow whichever modes still carry the heat, so more scattering can raise them.", "By frequency, 23% of the heat is carried below 20 cm⁻¹, and from there, in steps of 10 cm⁻¹, the shares are 22, 23, 15, 10 and 3%, with 4% above 70. By branch, counted from the lowest at each wavevector, the first 6 carry 43, 31, 21, 0, 0 and 1%, and the other 18 together 3%.", "These are the 8 modes with the largest shares of the heat on this mesh of 1,521 wavevectors, each with its number of equivalent wavevectors, its frequency, speed and lifetime, and their joint share: branch 1 at q = (0, 1/13, 0), ×2, 12 cm⁻¹, 2.9 km/s, 160 ps, 3.2%; branch 1 at q = (1/13, 0, −1/13), ×2, 12 cm⁻¹, 2.9 km/s, 160 ps, 3.2%; branch 3 at q = (0, 1/13, 0), ×2, 26 cm⁻¹, 5.0 km/s, 47 ps, 2.8%; branch 3 at q = (1/13, 0, −1/13), ×2, 26 cm⁻¹, 5.0 km/s, 46 ps, 2.8%; branch 2 at q = (1/13, −1/13, 4/117), ×2, 20 cm⁻¹, 3.3 km/s, 75 ps, 2.0%; branch 3 at q = (0, 1/13, −1/9), ×2, 33 cm⁻¹, 4.9 km/s, 29 ps, 1.9%; branch 2 at q = (1/13, 0, −1/13), ×2, 16 cm⁻¹, 3.0 km/s, 89 ps, 1.9%; branch 3 at q = (0, 0, 1/9), ×2, 32 cm⁻¹, 4.6 km/s, 34 ps, 1.8%. The modes nearest Γ also stand for the longer waves that the mesh misses, so their shares, and those of the lowest frequencies, depend on the mesh. The four-phonon rates are sampled at random, so the lifetime and share of a mode that is scattered mostly that way can be far off.", "It would be 30% higher without four-phonon scattering, the same with one isotope of each element, and the same by relaxation times, which treat every collision as resisting the flow. Tunnelling between modes gives 7% of it, or 0.18 W/(m K), which is left out of the shares of the heat above. Our own correction for the longest sound waves, which phono3py's mesh samples poorly, gives 16% of the conductivity. In grains of 100 nm, whose walls scatter every phonon, it is 1.45 W/(m K), or 58% as much. Of the heat in those grains, tunnelling aside, half is carried below 41 cm⁻¹ and nine tenths below 64, and the lowest three branches carry 92%. With the bulk crystal's tunnelling, the conductivity within such a grain is 1.47 W/(m K) along a, 1.44 along b and 1.43 along c. Tunnelling isn't calculated again for the mean values without four-phonon scattering, with one isotope of each element and in grains, but is held at 0.18 W/(m K).", "By the fitted force constants, the lowest optical mode at Γ is 69 cm⁻¹, with 62% of its kinetic energy on Cu (37% on Cu1 and 25% on Cu2), 17% on In and 12% on Se; and the lowest mode of the waves that double the cell, at q = (1/2, 1/2, 0), is 54 cm⁻¹, with 49% of its kinetic energy on In, 22% on Se and 20% on Cu (13% on Cu2).", "At 600 K its phonons are strongly damped. Heat then also shifts their frequencies, which is left out, and can change the value by a third or more.", "A separate calculation of its harmonic spectrum, by frozen waves, found no imaginary mode at its own wavevectors."]}, "run_times": {"this_property": ["Drawing of randomly displaced supercells: 2 s on 4 vCPUs (AMD EPYC).", "r²SCAN single point, 98 runs: from 10 s (40 atoms, 9 k-points) to 31 s (40 atoms, 24 k-points) on 16 vCPUs, summing to 24 min.", "r²SCAN single point, 202 runs: from 16 s (24 atoms, 9 k-points) to 44 s (40 atoms, 2×2×2 k-mesh) on 4 vCPUs (AMD EPYC), summing to 94 min.", "r²SCAN DFPT permittivity and Born charges with their ground state (8 atoms, 150 k-points, 448-point k-mesh for the density and further k-points of its own for the field's response): 2.0 min on 16 vCPUs (AMD EPYC).", "phono3py and FourPhonon, phonon Boltzmann transport with three-phonon scattering and randomly sampled four-phonon processes, after a fit of force constants to given forces (8 atoms, 1,521 three-phonon q-points): 18 min on 16 vCPUs (AMD EPYC).", "Together these used 18 vCPU-hours."]}}